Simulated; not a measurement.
{"formula": "Ba3MgFe2O9", "space_group": "P-3m1", "property": "magnetic moments under pressure", "method": {"name": "r²SCAN+U (U = 2.5 eV on Fe), from cells of slightly less and more volume with the shape and atoms relaxed, at 0 K", "program": "dft", "known_error": "In our tests of r²SCAN on three strongly magnetic metals, the net moment's fall with pressure was within 12% of the measured one in two of them, but three times too small in YFe₂, and in 29 crystals whose d ln m/d ln V was 1 or more, another meta-GGA found no magnetic order in half, and typically differed by a factor of two in the rest."}, "notes": ["The remaining notes are on the crystal's structure and ground state.", "r²SCAN+U can choose the wrong magnetic order, or give one to a crystal that really has none."], "caution": "The crystal's structure or ground state is in some doubt; see the notes after the results.", "structure": {"cell": {"a": 5.611, "c": 6.9}, "sites": [["Ba", "1a", 0, 0, 0], ["Ba", "2d", "1/3", "2/3", 0.3295], ["Mg", "1b", 0, 0, 0.5], ["Fe", "2d", "1/3", "2/3", 0.8278], ["O", "3e", 0.5, 0, 0], ["O", "6i", 0.1758, 0.8242, 0.6799]], "relaxed_in": "r²SCAN+U (U = 2.5 eV on Fe)", "starting_structure": "a calculated one from the Alexandria database"}, "values": {"log_moment_slope_with_log_volume": 1.08, "hydrostatic_bulk_modulus_GPa": 119}, "ground_state": {"method": "r²SCAN+U", "program": "dft", "energy_above_hull_meV_per_atom": 87, "magnetic_order": "ferromagnetic"}, "notes_on_the_results": {"notes": ["With 2% less and more volume (steps of 0.02 in ln V), and the shape and atoms relaxed, in the same magnetic order, the pressure changes by +2.49 and −2.27 GPa, which is a bulk modulus of 119 GPa. Each 1% of volume changes a by 0.33% and c by 0.34%.", "The integral of the spin density's size, which is 0.54 μB per atom, changes by −2.22% when squeezed and by +2.10% when stretched, so d ln m/d ln V is 1.08. The net moment changes by −0.143 and +0.155 μB per formula unit.", "The remaining notes are on the crystal's structure and ground state.", "The crystal comes out as a metal with its U, which suits insulators: a U favours moments, and an order of charges or orbitals that would open a gap can be missed."]}, "run_times": {"this_property": ["r²SCAN+U relaxation in a fixed cell, 5 runs (15 atoms, 525 k-points, spin-polarised): from 30 s (4 steps) to 37 s (2 steps) on 16 vCPUs (AMD EPYC), summing to 2.9 min."]}}